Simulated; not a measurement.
{"formula": "La2CoMnO6", "space_group": "P2_1/c", "property": "electric field gradients and quadrupole couplings", "method": {"name": "r²SCAN+U (U = 2.3 eV on Co and 1.7 eV on Mn)", "program": "dft", "known_error": "In our tests on 74 crystals, none a known magnet or with a U, 83 quadrupole couplings lay typically 10% from the measured ones, but small ones can be far off, and in four salts with nearly degenerate d orbitals Fe's Mössbauer splittings were mostly 1.6 to 3 times too large."}, "notes": ["The gradients are for atoms at rest. Vzz is the tensor's principal value of largest size. A coupling is the size of eQVzz/h, for the isotope's tabulated quadrupole moment Q (Stone, IAEA, INDC(NDS)-0833, 2021). A site's number counts its element's sites in the structure's order.", "The gradients are those of the magnetic state, whose order, uneven filling of the orbitals or slight distortion can give a site a gradient or an asymmetry that the structure's symmetry forbids. Where it makes a site's atoms differ, the largest is given. An NQR line leaves out the hyperfine field of that order, which would split it.", "The remaining notes are on the crystal's structure and ground state.", "In our tests on oxides, the gap in r²SCAN with a U missed measured ones by 0.5 eV on average, and was about as often too wide as too narrow.", "r²SCAN+U can choose the wrong magnetic order, or give one to a crystal that really has none."], "caution": "The crystal's structure or ground state is in some doubt; see the notes after the results.", "values": {"sites": {"La": {"Vzz_1e21_V_per_m2": -10.2, "asymmetry": 0.27, "isotope": "139La", "quadrupole_coupling_size_MHz": 50.6, "highest_NQR_line_MHz": 10.8}, "Co": {"Vzz_1e21_V_per_m2": 10.5, "asymmetry": 0.13, "Vzz_axis": "at 52° to its shortest bond (to O)", "isotope": "59Co", "quadrupole_coupling_size_MHz": 107, "highest_NQR_line_MHz": 22.8}, "Mn": {"Vzz_1e21_V_per_m2": -0.25, "asymmetry": 0.22, "isotope": "55Mn", "quadrupole_coupling_size_MHz": 2.01, "highest_NQR_line_MHz": 0.597}, "O1": {"Vzz_1e21_V_per_m2": 6.89, "asymmetry": 0.1, "isotope": "17O", "quadrupole_coupling_size_MHz": 4.26, "highest_NQR_line_MHz": 1.28}, "O2": {"Vzz_1e21_V_per_m2": 7.02, "asymmetry": 0.12, "isotope": "17O", "quadrupole_coupling_size_MHz": 4.34, "highest_NQR_line_MHz": 1.3}, "O3": {"Vzz_1e21_V_per_m2": 6.98, "asymmetry": 0.19, "isotope": "17O", "quadrupole_coupling_size_MHz": 4.32, "highest_NQR_line_MHz": 1.29}}}, "structure": {"cell": {"a": 5.521, "b": 5.518, "c": 9.559, "beta": 125.54}, "sites": [["La", "4e", 0.2443, 0.0294, 0.7502], ["Co", "2a", 0, 0, 0], ["Mn", "2d", 0.5, 0, 0.5], ["O", "4e", 0.1948, 0.2133, 0.4629], ["O", "4e", 0.2508, 0.7299, 0.4617], ["O", "4e", 0.3298, 0.0107, 0.2595]], "relaxed_in": "r²SCAN+U (U = 2.3 eV on Co and 1.7 eV on Mn)", "starting_structure": "a calculated one from the Materials Project"}, "ground_state": {"method": "r²SCAN+U", "program": "dft", "energy_above_hull_meV_per_atom": 0, "magnetic_order": "ferromagnetic"}, "notes_on_the_results": {"notes": ["Among the atoms of Co, Vzz lies along 2 different directions.", "By Löwdin's projections, Co's d orbitals hold 7.21 electrons, and dxy + dx²−y² − (dxz + dyz)/2 − dz² is +0.39, with z along the axis of Vzz. These counts move charge from anions to cations, so they compare only between sites with like neighbours, and to about 0.03 electron. A positive imbalance makes Vzz more positive, but uneven p orbitals, which aren't counted, often outweigh it.", "The remaining notes are on the crystal's structure and ground state.", "The electrons with a U may settle in several states, and this is the lowest that a search found in this cell."]}, "run_times": {"this_property": ["r²SCAN+U single point with electric field gradients (20 atoms, 200 k-points, spin-polarised): 36 s on 16 vCPUs (AMD EPYC).", "r²SCAN+U single point (20 atoms, 200 k-points, spin-polarised): 53 s on 16 vCPUs (Intel Xeon).", "Together these used 24 vCPU-minutes."]}}